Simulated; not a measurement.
{"formula": "Sr2PtAu3Ga4", "space_group": "P-4m2", "property": "electric field gradients and quadrupole couplings", "method": {"name": "r²SCAN", "program": "dft", "known_error": "These runs use's own PAW data, which differ from the ground state's."}, "notes": ["The gradients are for atoms at rest. Vzz is the tensor's principal value of largest size. A coupling is the size of eQVzz/h, for the isotope's tabulated quadrupole moment Q (Stone, IAEA, INDC(NDS)-0833, 2021). A site's number counts its element's sites in the structure's order.", "Spin–orbit coupling is left out, which can move the gradients at and beside Pt and Au. In our tests it moved some heavy elements' by next to nothing, and Bi's in Bi₂Se₃ by over half.", "We haven't compared a gradient at Pt with measurement, so the known error doesn't cover it."], "caution": "Some of these results are doubtful; see the notes after them.", "values": {"sites": {"Sr": {"Vzz_1e21_V_per_m2": 0.92, "asymmetry": 0.31, "isotope": "87Sr", "quadrupole_coupling_size_MHz": 6.75, "highest_NQR_line_MHz": 1.12}, "Pt": {"Vzz_1e21_V_per_m2": 10.7, "asymmetry": 0.0}, "Au1": {"Vzz_1e21_V_per_m2": 13.1, "asymmetry": 0.0, "Vzz_axis": "along c", "isotope": "197Au", "quadrupole_coupling_size_MHz": 173, "highest_NQR_line_MHz": 86.5}, "Au2": {"Vzz_1e21_V_per_m2": -2.74, "asymmetry": 0.26, "Vzz_axis": "along c (towards a neighbouring Ga)", "isotope": "197Au", "quadrupole_coupling_size_MHz": 36.3, "highest_NQR_line_MHz": 18.4}, "Ga1": {"Vzz_1e21_V_per_m2": -3.81, "asymmetry": 0.0, "isotope": "69Ga", "quadrupole_coupling_size_MHz": 15.8, "highest_NQR_line_MHz": 7.88}, "Ga2": {"Vzz_1e21_V_per_m2": -3.94, "asymmetry": 0.0, "isotope": "69Ga", "quadrupole_coupling_size_MHz": 16.3, "highest_NQR_line_MHz": 8.15}, "Ga3": {"Vzz_1e21_V_per_m2": 1.8, "asymmetry": 0.07, "isotope": "69Ga", "quadrupole_coupling_size_MHz": 7.44, "highest_NQR_line_MHz": 3.72}}}, "structure": {"cell": {"a": 4.464, "c": 10.521}, "sites": [["Sr", "2g", 0, 0.5, 0.2476], ["Pt", "1a", 0, 0, 0], ["Au", "1b", 0.5, 0.5, 0], ["Au", "2g", 0, 0.5, 0.6333], ["Ga", "1c", 0.5, 0.5, 0.5], ["Ga", "1d", 0, 0, 0.5], ["Ga", "2g", 0, 0.5, 0.8799]], "relaxed_in": "r²SCAN", "starting_structure": "a calculated one from the Alexandria database"}, "ground_state": {"method": "r²SCAN", "program": "dft", "energy_above_hull_meV_per_atom": 21, "magnetic_order": "none"}, "notes_on_the_results": {"notes": ["At Au1, a coarser mesh of k-points changes the gradient by 5%.", "By Löwdin's projections in the DFT code, Au1's d orbitals hold 9.58 electrons, and dxy + dx²−y² − (dxz + dyz)/2 − dz² is −0.01, with z along the axis of Vzz; Au2's d orbitals hold 9.56 electrons, and dxy + dx²−y² − (dxz + dyz)/2 − dz² is −0.02, with z along the axis of Vzz. These counts move charge from anions to cations, so they compare only between sites with like neighbours, and to about 0.03 electron. A positive imbalance makes Vzz more positive, but uneven p orbitals, which aren't counted, often outweigh it.", "The gradient at Pt is what is left of large parts that cancel.", "The gradient at Au1 and Au2 is less sure than the known error says. Those of linear gold(I) were 11 to 38% too small, and those of square-planar gold(III) up to 1.9 mm/s off, most of all where the measured one is near zero.", "At Sr, Pt, Ga1, Ga2 and Ga3, a coarser mesh of k-points may change the gradient by up to a quarter, or by 0.04 × 10²¹ V/m² where it is small."]}, "run_times": {"this_property": ["r²SCAN single point with electric field gradients (10 atoms, 1,960 k-points): 3.1 min on 4 vCPUs (Intel Xeon).", "r²SCAN single point with electric field gradients on a coarser k-mesh as a check (10 atoms, 864 k-points): 68 s on 4 vCPUs (Intel Xeon).", "r²SCAN single point (10 atoms, 432 k-points): 39 s on 4 vCPUs (AMD EPYC).", "Together these used 19 vCPU-minutes."]}}